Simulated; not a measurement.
{"formula": "Ta2GaC", "space_group": "R-3m", "property": "orbital make-up of the electronic states", "method": {"name": "r²SCAN, with Löwdin's projections of the states", "program": "our DFT code", "known_error": "In our tests on 61 crystals, our DFT code and VASP agreed within 0.05 eV on a centre and 1 point on a share nine times in ten, but another choice of orbitals often changes a share by 10 to 60% of itself, and typically moves a centre by 0.1 eV, or by 0.3 for an early metal's d and 0.7 for a metal's p."}, "notes": ["Our DFT code projects the states on free atoms' orbitals, made orthogonal by Löwdin's method, and our own script averages over energy, so counts and shares are approximate.", "A shell's centre is the mean energy of the middle 80% of its filled states, over all its element's atoms, and its marks are the means around their 10% and 90% points. Its count includes its share of the bonds, so a formally empty shell has one too.", "Energies are from the Fermi level, and states are counted down to −17 eV. A shell may have gaps between its marks, so its centre is a mean and needn't be a level. Weight in a distant band can pull a mark far out, and the centre too.", "Densities of states are of both spins, and are converged to about 5%, except beside narrow peaks and in dips. Those at the Fermi level are averaged over about 0.1 eV, so beside a steep edge they take in its tail.", "The rest of the states lies in shells that aren't named, such as most elements' outer s, or in no orbital, as between the atoms. Most metals' empty p shells aren't projected on, so their neighbours' counts and shares take in part of that weight.", "These states are calculated without spin–orbit coupling, which would split Ta 5d."], "caution": "The crystal's structure or ground state is in some doubt; see the notes after the results.", "structure": {"cell": {"a": 3.121, "c": 20.436}, "sites": [["Ta", "6c", 0, 0, 0.2255], ["Ga", "3a", 0, 0, 0], ["C", "3b", 0, 0, 0.5]], "relaxed_in": "r²SCAN", "starting_structure": "a calculated one from the Alexandria database"}, "values": {"filled_shells": {"Ta 5d": {"electrons_per_atom": 3.9, "centre_eV": -3.78, "lower_mark_eV": null, "upper_mark_eV": -0.7}, "Ga 4s": {"electrons_per_atom": 1.1, "centre_eV": -7.0, "lower_mark_eV": -9.6, "upper_mark_eV": -3.8}, "Ga 4p": {"electrons_per_atom": 2.3, "centre_eV": -3.61, "lower_mark_eV": -8.1, "upper_mark_eV": -1.3}, "C 2p": {"electrons_per_atom": 3.2, "centre_eV": -5.5, "lower_mark_eV": -7.3, "upper_mark_eV": -3.7}}, "states_at_the_fermi_level_per_eV_per_atom": 0.45, "mean_states_per_eV_per_atom_in_ranges_from_the_fermi_level": {"−1.5 to 0 eV": 0.33, "−0.3 to 0 eV": 0.46, "0 to 0.3 eV": 0.43, "0 to 1.5 eV": 0.63}, "shares_at_the_fermi_level_percent": {"Ta 5d": 72, "Ga 4p": 12, "C 2p": 6, "Ga 4s": 5, "the rest": 5}, "states_at_the_fermi_level_per_eV_per_atom_of_its_element": {"Ta 5d": 0.64, "Ga 4s": 0.085, "Ga 4p": 0.22, "C 2p": 0.1}}, "ground_state": {"method": "r²SCAN", "program": "our DFT code", "energy_above_hull_meV_per_atom": 108, "magnetic_order": "none"}, "notes_on_the_results": {"notes": ["Part of Ta 5d lies far down, among the s bands, which pull its lower mark down to −8.8 eV, so that isn't given as a value.", "Within 1.5 eV of the Fermi level the density of states, per eV and atom and averaged over about 0.1 eV, is highest (0.88) at +1.00 eV. It stays above half of that from +0.23 to +1.43 eV. Within 1.5 eV of the Fermi level it is lowest (0.22) at −0.60 eV.", "The remaining notes are on the crystal's structure and ground state.", "The crystal's relaxation began in space group C2/m with 4 atoms in the primitive cell, and ended within 0.03 Å of the higher symmetry of space group R-3m.", "The crystal lies 108 meV per atom above another structure of this formula, one from the Materials Project in space group P6_3/mmc."]}, "run_times": {"this_property": ["Our DFT code, r²SCAN single point with density of states (4 atoms, 13×13×13 k-mesh, 24×24×24 k-mesh for the density of states): 31 s on 16 vCPUs (AMD EPYC)."]}}